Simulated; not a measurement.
{"formula": "Hf2NbSi2", "space_group": "P4/mbm", "property": "plasma frequency and Fermi velocity", "method": {"name": "r²SCAN", "program": "The DFT code and BoltzTraP2 26.3.1", "known_error": "In our tests on 28 metals, its plasma frequencies missed the measured ones by 13% in the median and were mostly too high, most of all in the magnets Fe and FeSn, at 1.7 and 2.6 times the measured."}, "notes": ["BoltzTraP2 interpolated the bands from 309 irreducible k-points. The sums over the Fermi surface are at 300 K, without spin–orbit coupling. The plasma frequency is Drude's, unscreened. All electrons are taken to have one mean free path λ, which isn't calculated. Correlations that make electrons heavier are left out."], "values": {"plasma_frequency_eV": 3.66, "rms_fermi_velocity_1e5_m_per_s": 5.18, "resistivity_times_mean_free_path_1e-16_ohm_m2": 19.6, "lowest_plasma_frequency_eV": 3.33, "highest_plasma_frequency_eV": 3.81, "resistivity_times_mean_free_path_along_best_axis_1e-16_ohm_m2": 18.4, "resistivity_times_mean_free_path_along_worst_axis_1e-16_ohm_m2": 22.8}, "structure": {"cell": {"a": 6.818, "c": 3.707}, "sites": [["Hf", "4g", 0.1755, 0.6755, 0], ["Nb", "2b", 0, 0, 0.5], ["Si", "4h", 0.3752, 0.8752, 0.5]], "relaxed_in": "r²SCAN", "starting_structure": "a calculated one from the Open Quantum Materials Database"}, "ground_state": {"method": "r²SCAN", "program": "dft", "energy_above_hull_meV_per_atom": 0, "magnetic_order": "none"}, "notes_on_the_results": {"notes": ["The plasma frequency is 3.81 eV in the ab plane and 3.33 along c, with a root mean square of 3.66. On their own k-mesh, these sums have 0.33 states per eV and atom at the Fermi level.", "The resistivity times λ is 18.4 × 10⁻¹⁶ Ω m² in the ab plane and 22.8 along c, with a harmonic mean of 19.6."]}, "run_times": {"this_property": ["r²SCAN single point with band energies (10 atoms, 252 k-points, bands at 54 k-points): 16 s on 4 vCPUs (AMD EPYC).", "r²SCAN single point with band energies, 4 runs (10 atoms, 252 k-points): from 10 s (bands at 130 k-points) to 14 s (bands at 320 k-points) on 16 vCPUs (AMD EPYC), summing to 47 s.", "BoltzTraP2, band interpolation and Boltzmann transport, 3 runs (10 atoms, 8 bands): from 4 s (54 irreducible k-points) to 4 s (309 irreducible k-points) on 4 vCPUs (AMD EPYC), summing to 12 s.", "Together these used 14 vCPU-minutes."]}}